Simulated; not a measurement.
{"fragment": "Zn(C2H5)2Cl", "formula": "ZnC4H10Cl", "face": "Mo(110)", "about": "Part of a network of reactions for the thermal atomic layer deposition of Mo on itself. The slab was cut from the crystal at rev-vdW-DF2's lattice (a = 3.149 Å), and is 6.7 Å thick, with its lowest 50% of atoms held. In rev-vdW-DF2's tests of this slab with Cl, CO and an adatom, a finer k-mesh than the energies' moved an energy of adsorption by up to 0.03 eV (1.5%), a wider cell (where the site was the same) by 0.02 eV (0.8%), and more held layers by 0.02 eV (0.9%), where the percentages are of those energies' mean size. ", "method": "Plane-wave PAW DFT. rev-vdW-DF2 made the structures and vibrations, from starts that learned potentials proposed, and r²SCAN+rVV10, optB88-vdW and RPBE are single points on those structures. optB88-vdW is close kin to rev-vdW-DF2, so their agreement shows little, and RPBE has no dispersion, so it binds large fragments too weakly. A star marks what is adsorbed. Each fragment is alone in its cell on a clean face, where a film that grows is crowded and rough. Energies are electronic, with no zero-point energy unless they say so. The slab is Mo64, with its lowest 32 atoms held, in a cell of 1.12 nm² by 25 Å, with a dipole correction. Its k-mesh is 2×2 shifted for structures and 3×3 for energies, which are extrapolated from a Gaussian smearing of 0.2 eV. Each energy had a search for lower electronic states. rev-vdW-DF2's also tested for a magnet, and the other methods have spin only where it found one. Free molecules and solids were relaxed in rev-vdW-DF2 too, in cells and meshes of their own, and each method has one cutoff for them and the slab. Atoms count as bonded within 1.22 times the sum of their covalent radii plus 0.1 Å, and hollows of different stacking aren't told apart. Wavenumbers are with the slab held still, so by the reduced mass the stretch of a bond to one of its atoms is too low, by up to about half where that atom is much the lighter.", "search": "The learned potential PET-MAD relaxed 112 starts, which were made by docking it at random sites. Another learned potential relaxed 144 more starts. DFT relaxed 2 of the proposed structures.", "known_errors": ["Against 9 binding energies of H, O and small molecules on Ru, Rh and Ir, derived from measurements, the mean absolute error was 0.33 eV (29% of the mean size) in rev-vdW-DF2, 0.49 (43%) in r²SCAN+rVV10, 0.33 (29%) in optB88-vdW and 0.29 (25%) in RPBE. In rev-vdW-DF2, all of them were too strong. RPBE's error is mostly that of NH₃ and two alkanes, which it binds too weakly or not at all. In rev-vdW-DF2, 7 differences between them of over 0.2 eV (0.61 on average) were 25% off, and 100% had the right sign. So rev-vdW-DF2 missed our pass mark (0.2 eV and 25%, with differences under 50% off and 85% right in sign). Trends between faces are barely tested. No measured case had a halogen, a precursor or a large ligand, or was on Mo or a compound.", "In all 26 whole reactions that were checked against tabulated enthalpies (of metal halides, carbonyls and RuO₄), all four methods put the way from the gaseous precursor to the film too far uphill, by a mean 1.6 to 1.9 eV a molecule (47% to 57% of the mean size). Their spread doesn't show this error, and how it's shared among the steps is unknown.", "A random 75 early fragments were searched again, about three times as hard and from another seed. In rev-vdW-DF2 that found a state over 0.1 eV lower (3% of a mean formation energy) in 6 of them, by at most 0.8 eV. The larger ones among them had had about 50 to 65 starts on PET-MAD, where later ones have 112."], "first_starts_that_became_something_else_on_PET-MAD": {"Zn(C2H5)2* + Cl*": 74, "Zn(C2H5)* + C2H5* + Cl*": 36, "ZnCl* + 2 C2H5*": 1, "Zn(C2H5)Cl* + C2H5*": 1}, "outcome": "No minimum was found in which it stays whole. In rev-vdW-DF2 the lowest of its starts relaxed to Zn(C2H5)* + C2H5* + Cl*.", "run_times": ["a search for a fragment's poses with the learned potential PET-MAD (80 atoms): 587 s on 16 vCPUs (Intel Xeon).", "relaxations with a learned potential, and not DFT (80 atoms): 27 s on one shared H100.", "rev-vdW-DF2 relaxation of a slab, 3 runs (64 to 80 atoms): 29 to 469 s each on 16 vCPUs (AMD EPYC).", "rev-vdW-DF2 single point on a slab, with a search for lower electronic states, 2 runs (64 atoms): 20 to 281 s each on 16 vCPUs (AMD EPYC).", "r²SCAN+rVV10 single point on a slab, with a search for lower electronic states (64 atoms): 166 s on 16 vCPUs (AMD EPYC).", "optB88-vdW single point on a slab, with a search for lower electronic states (64 atoms): 41 s on 16 vCPUs (AMD EPYC).", "RPBE single point on a slab, with a search for lower electronic states (64 atoms): 45 s on 16 vCPUs (AMD EPYC)."]}